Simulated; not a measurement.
{"series": "HfO2 with 4 Ti on cation sites, in a cell of 32 formula units, as a (111) film", "what_changes": "the strain", "about": "These values are gathered from the members' own records, and the series may have further members that aren't given here. A pair of members is compared in the methods that have both. The methods disagree on it if two put it in opposite orders, each by more than any stated margin, and it's otherwise too close to tell if one is within that margin. Signs are counted likewise. A percentage is null where the mean size is within the margin. Agreement between methods doesn't show that they're right.", "quantities": [{"quantity": "the monoclinic (P2₁/c) phase's energy over that of the polar phase in the film's named orientation, in meV per formula unit"}, {"quantity": "the tetragonal (P4₂/nmc) phase's energy over that of the polar phase in the film's named orientation, in meV per formula unit"}, {"quantity": "the best-oriented polar phase's energy over that of the polar phase in the film's named orientation, in meV per formula unit"}, {"quantity": "the polar phase's gap, in eV", "methods_and_checks": ["DFT, from structures that the learned potential PET-MAD proposed. Each semilocal functional has its own relaxations, and any other method is a single point on those of r²SCAN+rVV10. A film is a bulk cell, strained from its own composition's stress-free polar phase. The gap counts a defect's level. The nearest checks against measurements follow. The HSE06 gap, against a film of Hf0.5Zr0.5O2: 6% too high on 1 value (mark 10%). This met our marks."], "agreement": {"margin": 0.03, "all methods": {"on_each_pair's_order": {"agree": 1, "disagree": 2}}}}, {"quantity": "the barrier to uniform reversal by the tetragonal structure, in meV per formula unit"}, {"quantity": "the barrier to uniform reversal across the cation planes, in meV per formula unit"}, {"quantity": "the barrier on the lowest free path found, in meV per formula unit"}, {"quantity": "the polarisation that reverses by the tetragonal structure, in μC/cm²", "methods_and_checks": ["DFT, from structures that the learned potential PET-MAD proposed. Each semilocal functional has its own relaxations, and any other method is a single point on those of r²SCAN+rVV10. A film is a bulk cell, strained from its own composition's stress-free polar phase. The nearest checks against measurements follow, for r²SCAN+rVV10. The polarisation by the tetragonal route, against spontaneous ones inferred from Y-doped HfO2 films: 12% off on 3 values (mark 20%). This met our marks. That polarisation, against √3 times the remanent one of (111) HfO2 films with Ce, Y or Zr: 2.1 times as large on 5 values (mark 20%); the changes are 46% off; 2 of 2 go the right way. This missed our marks. A remanent value counts only the part of a film that is polar and switches."], "agreement": {"margin": 0.3, "all methods": {"on_each_pair's_order": {"agree": 3, "disagree": 0}}}}, {"quantity": "the polarisation that reverses across the cation planes, in μC/cm²", "methods_and_checks": ["DFT, from structures that the learned potential PET-MAD proposed. Each semilocal functional has its own relaxations, and any other method is a single point on those of r²SCAN+rVV10. A film is a bulk cell, strained from its own composition's stress-free polar phase. The nearest checks against measurements follow, for r²SCAN+rVV10. The polarisation by the tetragonal route, against spontaneous ones inferred from Y-doped HfO2 films: 12% off on 3 values (mark 20%). This met our marks. That polarisation, against √3 times the remanent one of (111) HfO2 films with Ce, Y or Zr: 2.1 times as large on 5 values (mark 20%); the changes are 46% off; 2 of 2 go the right way. This missed our marks. A remanent value counts only the part of a film that is polar and switches."], "agreement": {"margin": 0.3, "all methods": {"on_each_pair's_order": {"agree": 3, "disagree": 0}}}}]}